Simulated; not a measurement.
{"formula": "RbSn2Cl5", "space_group": "I4/mcm", "property": "vacancy", "of": {"defect": "Cl vacancy", "site": ["Cl", "16l", 0.1669, 0.6669, 0.3665], "charge": 0}, "method": {"name": "r²SCAN+rVV10 supercell, relaxed in a fixed cell", "program": "dft", "known_error": "In 25 pure metals the vacancy's energy was 0.3 eV from the measured one on average and up to 1.1 eV off, and five vacancies other than O's in compounds with a gap were 0.2 to 1.1 eV too low; no alloy or metallic compound was checked, and of magnetic compounds only two oxides, whose O vacancies were 0.3 and 0.9 eV too high."}, "notes": ["It is in a supercell of 64 atoms that repeats every 11.3 Å.", "In the compound the chemical potential of Cl is at most its element's, and wherever it is lower, the vacancy costs less by as much.", "Only the neutral defect was calculated, though in a crystal with a gap a charged one may cost less.", "An element's sites are numbered in the order in which the structure lists them.", "The values leave out spin–orbit coupling.", "The remaining notes are on the crystal's structure and ground state.", "The gap of a halide in r²SCAN+rVV10 is typically 25 to 35% too narrow, by our tests."], "values": {"formation_energy_with_its_atom_put_in_its_element_eV": 3.33, "the_same_with_no_atom_moved_eV": 3.51, "element_as": "Cl₂ molecules", "change_of_net_moment_muB": 1.0}, "structure": {"cell": {"a": 7.99, "c": 14.056}, "sites": [["Rb", "4a", 0, 0, 0.25], ["Sn", "8h", 0.1751, 0.6751, 0], ["Cl", "4c", 0, 0, 0], ["Cl", "16l", 0.1669, 0.6669, 0.3665]], "relaxed_in": "r²SCAN+rVV10", "starting_structure": "a calculated one from the Materials Cloud three-dimensional crystals database, as copied in the data set Massive Atomic Diversity"}, "ground_state": {"method": "r²SCAN+rVV10", "program": "dft", "energy_above_hull_meV_per_atom": 0, "magnetic_order": "none"}, "notes_on_the_results": {"notes": ["Of the sites that DFT relaxed, the cheapest is Cl2.", "Relaxing moves the nearest atom, Sn, by 0.50 Å inwards.", "The crystal's gap in r²SCAN+rVV10 is 3.20 eV, and the vacancy leaves 1.0 electrons in it, about 1.9 eV above the valence band. Its empty levels lie down to about 0.2 eV under the conduction band.", "A learned potential (PET-OMat) gave DFT its first guesses, and found no other low minimum by pushing the atoms around this vacancy. From the undistorted crystal, DFT reached the same energy. Also relaxed: Cl1 from a pushed guess, 0.13 eV higher (its largest move is Sn's 0.81 Å, its shortest new contact is Sn–Sn at 3.26 Å and its highest filled level lies about 1.3 eV above the valence band); Cl1 from its first guess, 0.49 eV higher (its largest move is Sn's 0.12 Å and its highest filled level lies about 1.9 eV above the valence band)."]}, "run_times": {"this_property": ["The learned potential PET-OMat, relaxations of a supercell with a vacancy (63 atoms, 2 defect positions): 64 s on 16 vCPUs (AMD EPYC).", "r²SCAN+rVV10 relaxation in a fixed cell, 9 runs (4 k-points): from 29 s (63 atoms, 8 steps) to 75 s (63 atoms, 11 steps) on 16 vCPUs (AMD EPYC), summing to 6.8 min.", "r²SCAN+rVV10 single point, 14 runs: from 19 s (63 atoms, 4 k-points, spin-polarised) to 53 s (63 atoms, 8 k-points, spin-polarised) on 16 vCPUs (AMD EPYC), summing to 7.9 min.", "r²SCAN+rVV10 single point (16 atoms, 32 k-points): 10 s on 4 vCPUs (AMD EPYC).", "Together these used 4.2 vCPU-hours.", "Its runs, timed or not, include those on the perfect crystal, but not any shared ones behind its element's energy."]}}